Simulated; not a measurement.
{"formula": "AuSi", "space_group": "Cmcm", "property": "orbital make-up of the electronic states", "method": {"name": "r²SCAN, with Löwdin's projections of the states", "program": "our DFT code", "known_error": "In our tests on 61 crystals, our DFT code and VASP agreed within 0.05 eV on a centre and 1 point on a share nine times in ten, but another choice of orbitals often changes a share by 10 to 60% of itself, and typically moves a centre by 0.1 eV, or by 0.3 for an early metal's d and 0.7 for a metal's p."}, "notes": ["Our DFT code projects the states on free atoms' orbitals, made orthogonal by Löwdin's method, and our own script averages over energy, so counts and shares are approximate.", "A shell's centre is the mean energy of the middle 80% of its filled states, over all its element's atoms, and its marks are the means around their 10% and 90% points. Its count includes its share of the bonds, so a formally empty shell has one too.", "Energies are from the Fermi level, and states are counted down to −12 eV, or −17 for Si 3p. A shell may have gaps between its marks, so its centre is a mean and needn't be a level. Weight in a distant band can pull a mark far out, and the centre too.", "Densities of states are of both spins, and are converged to about 5%, except beside narrow peaks and in dips. Those at the Fermi level are averaged over about 0.1 eV, so beside a steep edge they take in its tail.", "The rest of the states lies in shells that aren't named, such as most elements' outer s, or in no orbital, as between the atoms. Most metals' empty p shells aren't projected on, so their neighbours' counts and shares take in part of that weight.", "These states are calculated without spin–orbit coupling, which would split Au 5d."], "structure": {"cell": {"a": 8.036, "b": 9.312, "c": 4.705}, "sites": [["Au", "8g", 0.2146, 0.1708, 0.25], ["Si", "8g", 0.1484, 0.9133, 0.25]], "relaxed_in": "r²SCAN", "starting_structure": "a calculated one from the Open Quantum Materials Database"}, "values": {"filled_shells": {"Au 5d": {"electrons_per_atom": 9.6, "centre_eV": -5.59, "lower_mark_eV": -7.6, "upper_mark_eV": -4.1}, "Si 3p": {"electrons_per_atom": 2.9, "centre_eV": -4.45, "lower_mark_eV": -8.8, "upper_mark_eV": -1.4}}, "states_at_the_fermi_level_per_eV_per_atom": 0.039, "mean_states_per_eV_per_atom_in_ranges_from_the_fermi_level": {"−1.5 to 0 eV": 0.17, "−0.3 to 0 eV": 0.053, "0 to 0.3 eV": 0.028, "0 to 1.5 eV": 0.36}, "shares_at_the_fermi_level_percent": {"Si 3p": 58, "Au 5d": 15, "the rest": 27}, "states_at_the_fermi_level_per_eV_per_atom_of_its_element": {"Au 5d": 0.012, "Si 3p": 0.045}}, "ground_state": {"method": "r²SCAN", "program": "our DFT code", "energy_above_hull_meV_per_atom": 1, "magnetic_order": "none"}, "notes_on_the_results": {"notes": ["Within 1.5 eV of the Fermi level the density of states, per eV and atom and averaged over about 0.1 eV, is highest (0.61) at +0.90 eV. Within 1.5 eV of the Fermi level it is lowest (0.026) at +0.15 eV."]}, "run_times": {"this_property": ["Our DFT code, r²SCAN single point with density of states (8 atoms, 288 k-points, 1,694-point k-mesh for the density of states): 16 s on 16 vCPUs (AMD EPYC)."]}}